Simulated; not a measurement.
{"formula": "LiScPu2O8", "space_group": "Cmmm", "property": "magnetic ground state among collinear orders", "method": {"name": "r²SCAN", "program": "dft", "known_error": "On compounds of Ce, Yb and the actinides in our tests, it told rightly whether a magnet has a net moment or is an antiferromagnet in 29 of 41, and gave moments to 30 of 43 that have no magnetic order."}, "notes": ["The moments are spins alone, and a site's is that within a sphere whose radius is about 0.4 of its atom's shortest bond.", "A label such as O1 counts that element's sites, in the structure's order.", "The values with spin–orbit coupling rest on a further run, with no atom moved and the spins started along c. All the others leave it out. A small change in an actinide's spin doesn't show that the coupling matters little.", "A partly filled 5f shell has several states in r²SCAN, and a calculation can end in one that is up to 0.1 eV per atom above the lowest, with another gap and another ranking of the magnetic orders.", "The moments on plutonium are the spins alone, without the orbital moment, which opposes the spin and is usually as large or larger. The real moments on plutonium, and their order, may be quite different, or they may vanish.", "r²SCAN puts the filled 5f levels of plutonium too high and the empty ones too low, so the real gap may be much wider than r²SCAN's, as it was by 1.5 to 2 eV in our tests of three dioxides."], "caution": "Some of these results are doubtful; see the notes after them.", "values": {"magnetic_order": "antiferromagnetic", "kind_of_order_is_decided_in_this_method": true, "net_moment_μB_per_formula_unit": 0.0, "site_moments_μB": {"Pu": [1.96, -1.96], "O1": [0.12, -0.12], "O2": [0.06, -0.06], "O3": [0.12, -0.12]}, "with_spin_orbit": {"sizes_of_spin_moments_μB": {"Pu": 1.79}}, "without_it_on_the_same_k_points": {"sizes_of_spin_moments_μB": {"Pu": 1.96}}, "list_of_orders_from_another_structure_or_filling": [{"order": "the ground state's order (spins opposed in none of the Pu–Pu pairs at 3.37 Å, none at 3.48 Å, half at 4.70 Å, all at 6.54 Å and all at 6.76 Å)", "energy_meV_per_magnetic_atom": -27}, {"order": "spins opposed in none of the Pu–Pu pairs at 3.37 Å, none at 3.48 Å, half at 4.70 Å, all at 6.54 Å and none at 6.76 Å", "energy_meV_per_magnetic_atom": -2.3}, {"order": "spins opposed in none of the Pu–Pu pairs at 3.37 Å, all at 3.48 Å, half at 4.70 Å, all at 6.54 Å and all at 6.76 Å", "energy_meV_per_magnetic_atom": -1.6}, {"order": "parallel spins", "energy_meV_per_magnetic_atom": 0}, {"order": "spins opposed in all of the Pu–Pu pairs at 3.37 Å, none at 3.48 Å, half at 4.70 Å, all at 6.54 Å and all at 6.76 Å", "energy_meV_per_magnetic_atom": 39}]}, "structure": {"cell": {"a": 6.534, "b": 6.748, "c": 6.869}, "sites": [["Li", "2a", 0, 0, 0], ["Sc", "2d", 0, 0, 0.5], ["Pu", "4l", 0, 0.5, 0.2457], ["O", "4i", 0, 0.3112, 0], ["O", "4j", 0, 0.3033, 0.5], ["O", "8o", 0.2082, 0, 0.2562]], "relaxed_in": "r²SCAN", "starting_structure": "a calculated one from the Alexandria database"}, "ground_state": {"method": "r²SCAN", "program": "dft", "energy_above_hull_meV_per_atom": 66}, "notes_on_the_results": {"notes": ["By their coarse meshes of k-points, the list's energies can be several meV off.", "Spins are parallel out to 3.49 Å, and opposed in half of the Pu–Pu pairs at 4.70 Å and in half at 5.78 Å. The spins form alternating (110) layers, 4.7 Å apart.", "This is the lowest state found from 15 collinear starts. The list's distances and energies, per Pu, are from rougher runs with fewer k-points, on the structure to which parallel spins first relaxed. With the two compared states relaxed and with the full k-points, this state lies 2.4 meV per Pu below parallel spins. The list leaves out further states, from +1.3 up. In the list, the states at −2.3 and 0 are metals.", "Parallel spins gain 29 meV per Pu by a distortion that changes the crystal's symmetry, to which an opposed order led, and the comparison allows for that. Much of that gain may come from another filling of the f orbitals, and not from the atoms' moves.", "In its magnetic order, a distortion strains the crystal by up to 0.7% and shifts atoms by up to 0.04 Å, which is averaged out in the structure that is given.", "The list is from before parallel spins gained 29 meV per Pu, so its differences hold much of that gain, and aren't couplings of the spins."]}}